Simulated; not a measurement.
{"formula": "PrPtAl", "space_group": "Pnma", "property": "phonon spectrum", "method": {"name": "harmonic phonons by finite displacements in r²SCAN", "program": "Our DFT code for the forces and phonopy 4.13 for the interpolation, with our own scripts for the force constants and sums", "known_error": "In our tests on crystals that r²SCAN makes metals without moments, the entropy at 298 K was typically 2% from the measured one and at worst 13% too low (13 crystals), the highest optical frequency at Γ, without any longitudinal shift, typically 4% and at worst 14% (14), and the zone's boundary wasn't tested."}, "notes": ["The force constants are from frozen waves at 9 distinct wavevectors, on a superlattice that is at least 17 Å across.", "The electrons are smeared by 0.15 eV, which weakens any anomaly that comes from the Fermi surface.", "The sums over the modes are given whether or not the crystal survives to each temperature, and leave out anharmonicity, thermal expansion and the electrons' part.", "The sums also lack the part of the 4f electrons that are held in the core.", "The k-points can move a metal's low modes far: in our tests a denser mesh raised one by half in one metal, and made a large imaginary one real in another.", "An instability that the Fermi surface causes between the calculated wavevectors could be missed, as could a weak one to a uniform strain.", "The Debye temperature is that of a Debye spectrum with the same mean frequency, and can lie far from the usual one, which rests on the sound waves.", "The dispersion's lines are in the reciprocal axes of the conventional cell, and run from Γ up to the wave that doubles the primitive cell. A point with * is interpolated, which is least sure for the lowest branches, and can make a real mode imaginary.", "Wavevectors q are in the reciprocal axes of the conventional cell.", "Our tests of these vibrations against measurement had no crystal with a partly filled 4f shell in the core.", "The values leave out spin–orbit coupling.", "The remaining notes are on the crystal's structure and ground state.", "Pr is calculated as trivalent, with its 4f electrons held in the core, so their moment and levels are left out. Its PAW file is pslibrary's, regenerated with an added f projector that was set by agreement with VASP.", "The ground state's values with spin–orbit coupling are our DFT code's without it, plus the changes that VASP finds in r²SCAN, since our DFT code can't add it with our PAW files that hold 4f electrons in the core."], "caution": "The crystal's structure or ground state is in some doubt; see the notes after the results.", "values": {"has_imaginary_modes": false, "highest_frequency_cm-1": 273, "optical_frequencies_at_gamma_cm-1": [46, 70, 75, 75, 76, 78, 79, 84, 86, 90, 92, 95, 103, 105, 108, 112, 118, 125, 128, 132, 136, 225, 226, 234, 238, 242, 248, 251, 255, 259, 264, 265, 268], "frequencies_at_zone_boundary_cm-1": {"q = (0, 0, 1/2)": [33, 33, 48, 48, 67, 67, 69, 69, 79, 79, 83, 83, 96, 96, 97, 97, 116, 116, 117, 117, 121, 121, 128, 128, 225, 225, 242, 242, 242, 242, 253, 253, 261, 261, 269, 269], "q = (1/2, 0, 0)": [35, 35, 41, 41, 71, 71, 79, 79, 80, 80, 92, 92, 96, 96, 98, 98, 109, 109, 112, 112, 119, 119, 136, 136, 224, 224, 238, 238, 241, 241, 253, 253, 260, 260, 266, 266], "q = (0, 1/2, 1/2)": [47, 47, 67, 67, 71, 71, 71, 71, 92, 92, 94, 94, 99, 99, 101, 101, 102, 102, 112, 112, 128, 128, 134, 134, 228, 228, 230, 230, 253, 253, 254, 254, 268, 268, 271, 271], "q = (1/2, 0, 1/2)": [51, 51, 56, 56, 62, 62, 63, 63, 77, 77, 88, 88, 96, 96, 104, 104, 109, 109, 115, 115, 125, 125, 129, 129, 226, 226, 238, 238, 240, 240, 255, 255, 262, 262, 263, 263], "q = (0, 1/2, 0)": [57, 57, 65, 65, 66, 66, 74, 74, 91, 91, 92, 92, 93, 93, 99, 99, 115, 115, 120, 120, 121, 121, 124, 124, 227, 227, 231, 231, 248, 248, 257, 257, 269, 269, 272, 272], "q = (1/2, 1/2, 1/2)": [60, 60, 60, 60, 76, 76, 76, 76, 88, 88, 88, 88, 95, 95, 95, 95, 114, 114, 114, 114, 127, 127, 127, 127, 230, 230, 230, 230, 253, 253, 253, 253, 269, 269, 269, 269], "q = (1/2, 1/2, 0)": [62, 62, 62, 62, 76, 76, 76, 76, 92, 92, 92, 92, 95, 95, 95, 95, 109, 109, 109, 109, 125, 125, 125, 125, 228, 228, 228, 228, 250, 250, 250, 250, 271, 271, 271, 271]}, "dispersion_cm-1": {"(ζ, 0, 0)": {"ζ = 0": [0, 0, 0, 46, 70, 75, 75, 76, 78, 79, 84, 86, 90, 92, 95, 103, 105, 108, 111, 118, 125, 128, 132, 136, 225, 226, 234, 238, 242, 248, 251, 255, 259, 264, 265, 268], "ζ = 1/4*": [18, 19, 43, 47, 62, 71, 76, 77, 81, 83, 84, 88, 93, 96, 96, 101, 106, 107, 114, 116, 121, 125, 134, 136, 224, 225, 236, 238, 240, 246, 252, 255, 257, 263, 264, 268], "ζ = 1/2": [35, 35, 41, 41, 71, 71, 79, 79, 80, 80, 92, 92, 96, 96, 98, 98, 109, 109, 112, 112, 119, 119, 136, 136, 224, 224, 238, 238, 241, 241, 253, 253, 260, 260, 266, 266]}, "(0, ζ, 0)": {"ζ = 0": [0, 0, 0, 46, 70, 75, 75, 76, 78, 79, 84, 86, 90, 92, 95, 103, 105, 108, 111, 118, 125, 128, 132, 136, 225, 226, 234, 238, 242, 248, 251, 255, 259, 264, 265, 268], "ζ = 1/4*": [34, 43, 54, 65, 67, 68, 77, 79, 82, 82, 88, 89, 91, 95, 96, 100, 106, 110, 116, 117, 122, 126, 127, 128, 225, 228, 232, 235, 248, 248, 251, 257, 260, 268, 271, 272], "ζ = 1/2": [57, 57, 65, 65, 66, 66, 74, 74, 91, 91, 92, 92, 93, 93, 99, 99, 115, 115, 120, 120, 121, 121, 124, 124, 227, 227, 231, 231, 248, 248, 257, 257, 269, 269, 272, 272]}, "(0, 0, ζ)": {"ζ = 0": [0, 0, 0, 46, 70, 75, 75, 76, 78, 79, 84, 86, 90, 92, 95, 103, 105, 108, 111, 118, 125, 128, 132, 136, 225, 226, 234, 238, 242, 248, 251, 255, 259, 264, 265, 268], "ζ = 1/4*": [16, 25, 37, 46, 64, 66, 76, 76, 80, 81, 82, 88, 88, 94, 98, 101, 109, 110, 113, 118, 125, 125, 130, 133, 225, 225, 237, 239, 243, 246, 252, 256, 257, 264, 266, 269], "ζ = 1/2": [33, 33, 48, 48, 67, 67, 69, 69, 79, 79, 83, 83, 96, 96, 97, 97, 116, 116, 117, 117, 121, 121, 128, 128, 225, 225, 242, 242, 242, 242, 253, 253, 261, 261, 269, 269]}}, "density_of_states": {"bin_width_cm-1": 20, "percent_of_modes": [0, 2, 7, 14, 20, 13, 11, 0, 0, 0, 0, 11, 12, 11]}, "mean_frequency_cm-1": 143, "mean_frequency_by_element_cm-1": {"Pr": 106, "Pt": 86, "Al": 238}, "debye_temperature_of_the_mean_frequency_K": 275, "widest_gap_cm-1": 88, "branch_groups": [{"branches": 24, "range_cm-1": [0, 136], "kinetic_energy_percent": {"Pt": 49, "Pr": 47}}, {"branches": 12, "range_cm-1": [224, 273], "kinetic_energy_percent": {"Al": 93}}], "zero_point_energy_meV_per_atom": 26.7, "vibrational_free_energy_meV_per_atom": {"50 K": 26, "100 K": 20, "200 K": -4, "298 K": -38, "600 K": -189, "1000 K": -448}, "vibrational_entropy_J_per_K_mol_atoms": {"50 K": 5.8, "100 K": 15.4, "200 K": 29.4, "298 K": 38.6, "600 K": 55.6, "1000 K": 68.3}, "isochoric_heat_capacity_J_per_K_mol_atoms": {"50 K": 10.1, "100 K": 17.5, "200 K": 22.4, "298 K": 23.7, "600 K": 24.6, "1000 K": 24.8}, "isochoric_specific_heat_at_298_K_J_per_g_K": 0.196, "mean_on_site_force_constant_N_per_m": {"Pr": 109, "Pt": 95, "Al": 93}, "rms_displacement_along_one_axis_at_298_K_Å": {"Pr": 0.089, "Pt": 0.089, "Al": 0.095}, "rms_displacement_along_one_axis_at_0_K_Å": {"Pr": 0.036, "Pt": 0.034, "Al": 0.054}, "rms_displacement_by_axis_at_298_K_Å": {"Pr": {"a": 0.089, "b": 0.089, "c": 0.09}, "Pt": {"a": 0.089, "b": 0.083, "c": 0.094}, "Al": {"a": 0.096, "b": 0.095, "c": 0.093}}}, "structure": {"cell": {"a": 7.227, "b": 4.519, "c": 7.821}, "sites": [["Pr", "4c", 0.031, 0.25, 0.1803], ["Pt", "4c", 0.2864, 0.25, 0.8873], ["Al", "4c", 0.1428, 0.25, 0.5669]], "relaxed_in": "r²SCAN", "starting_structure": "a calculated one from the Materials Project"}, "ground_state": {"method": "r²SCAN", "program": "our DFT code", "energy_above_hull_meV_per_atom": 0, "magnetic_order_without_4f_moments": "none"}, "notes_on_the_results": {"notes": ["The zone's boundary is listed only where a wave doubles the cell. The softest mode there has 53% of its kinetic energy on Pt and 41% on Pr, and moves the atoms mostly along a.", "The remaining notes are on the crystal's structure and ground state.", "Learned potentials relaxed some other structures of this formula and put them higher, and DFT didn't calculate them, so one may still be lower."]}, "run_times": {"this_property": ["Our DFT code, r²SCAN single point, 69 runs: from 8 s (12 atoms, 432 k-points) to 9.3 min (48 atoms, 108 k-points) on 16 vCPUs, summing to 1.9 h.", "phonopy, phonon spectrum and thermal properties from given force constants (12 atoms): 2 s on 4 vCPUs (Intel Xeon).", "phonopy, phonon density of states from given force constants (12 atoms): 1 s on 4 vCPUs (Intel Xeon).", "phonopy, phonon dispersion from given force constants (12 atoms): 1 s on 4 vCPUs (Intel Xeon).", "Together these used 30 vCPU-hours."]}}